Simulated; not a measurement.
{"formula": "WNi5Rh2", "space_group": "C2/m", "property": "orbital make-up of the electronic states", "method": {"name": "r²SCAN, with Löwdin's projections of the states", "program": "our DFT code", "known_error": "In our tests on 61 crystals, our DFT code and VASP agreed within 0.05 eV on a centre and 1 point on a share nine times in ten, but another choice of orbitals often changes a share by 10 to 60% of itself, and typically moves a centre by 0.1 eV, or by 0.3 for an early metal's d and 0.7 for a metal's p."}, "notes": ["Our DFT code projects the states on free atoms' orbitals, made orthogonal by Löwdin's method, and our own script averages over energy, so counts and shares are approximate.", "A shell's centre is the mean energy of the middle 80% of its filled states, over all its element's atoms, and its marks are the means around their 10% and 90% points. Its count includes its share of the bonds, so a formally empty shell has one too.", "Energies are from the Fermi level, and states are counted down to −12 eV, or −17 for W 5d. A shell may have gaps between its marks, so its centre is a mean and needn't be a level. Weight in a distant band can pull a mark far out, and the centre too.", "Densities of states are of both spins, and are converged to about 5%, except beside narrow peaks and in dips. Those at the Fermi level are averaged over about 0.1 eV, so beside a steep edge they take in its tail.", "The rest of the states lies in shells that aren't named, such as most elements' outer s, or in no orbital, as between the atoms. Most metals' empty p shells aren't projected on, so their neighbours' counts and shares take in part of that weight.", "These states are calculated without spin–orbit coupling, which would split W 5d.", "The remaining notes are on the crystal's structure and ground state.", "r²SCAN can give a metal moments that are too large, or that the real one lacks, and can choose the wrong order."], "caution": "The crystal's structure or ground state is in some doubt; see the notes after the results.", "values": {"filled_shells": {"W 5d": {"electrons_per_atom": 4.9, "centre_eV": -3.6, "lower_mark_eV": -5.7, "upper_mark_eV": -0.9}, "Ni 3d": {"electrons_per_atom": 8.8, "centre_eV": -2.09, "lower_mark_eV": -4.2, "upper_mark_eV": -0.6}, "Rh 4d": {"electrons_per_atom": 8.3, "centre_eV": -3.24, "lower_mark_eV": -5.4, "upper_mark_eV": -0.6}}, "states_at_the_fermi_level_per_eV_per_atom": 0.94, "mean_states_per_eV_per_atom_in_ranges_from_the_fermi_level": {"−1.5 to 0 eV": 1.68, "−0.3 to 0 eV": 1.27, "0 to 0.3 eV": 0.88, "0 to 1.5 eV": 0.67}, "shares_at_the_fermi_level_percent": {"Ni 3d": 65, "Rh 4d": 22, "W 5d": 6, "the rest": 7}, "states_at_the_fermi_level_per_eV_per_atom_of_its_element": {"W 5d": 0.43, "Ni 3d": 0.98, "Rh 4d": 0.83}}, "structure": {"cell": {"a": 8.188, "b": 3.607, "c": 7.278, "beta": 116.36}, "sites": [["W", "2a", 0, 0, 0], ["Ni", "2c", 0, 0, 0.5], ["Ni", "4i", 0.2483, 0, 0.8707], ["Ni", "4i", 0.2533, 0, 0.3804], ["Rh", "4i", 0.4991, 0, 0.7495]], "relaxed_in": "r²SCAN", "starting_structure": "a calculated one from the Alexandria database"}, "ground_state": {"method": "r²SCAN", "program": "our DFT code", "energy_above_hull_meV_per_atom": 95, "magnetic_order": "antiferromagnetic", "kind_of_order_is_decided_in_this_method": false}, "notes_on_the_results": {"notes": ["Within 1.5 eV of the Fermi level the density of states, per eV and atom and averaged over about 0.1 eV, is highest (2.30) at the lower end of that range. Within 1.5 eV of the Fermi level it is lowest (0.50) at +1.10 eV.", "The remaining notes are on the crystal's structure and ground state.", "The magnetic order is undecided, since the lowest states are too close to rank with confidence."]}, "run_times": {"this_property": ["Our DFT code, r²SCAN single point with density of states (16 atoms, 363 k-points, 2,000-point k-mesh for the density of states, spin-polarised): 6.1 min on 16 vCPUs (Intel Xeon)."]}}